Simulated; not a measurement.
{"formula": "Cs2K2NaReO6", "space_group": "C2/m", "property": "band gap", "method": {"name": "HSE06, without phonons or spin–orbit coupling, but for the values that name the coupling", "program": "dft", "known_error": "In our tests on 25 oxides of early transition metals to which it gave 2 to 4 eV, HSE06 missed the measured gap, mostly an edge of absorption, by 0.4 eV on average, and was usually too wide."}, "notes": ["The change that spin–orbit coupling makes to the gap is from HSE06 made self-consistent with it.", "Coordinates of k are in the reciprocal axes of the conventional cell."], "structure": {"cell": {"a": 6.363, "b": 11.287, "c": 6.784, "beta": 118.45}, "sites": [["Cs", "4g", 0, 0.3279, 0], ["K", "4h", 0, 0.1685, 0.5], ["Na", "2a", 0, 0, 0], ["Re", "2d", 0, 0.5, 0.5], ["O", "4i", 0.3256, 0, 0.6581], ["O", "8j", 0.2092, 0.3819, 0.6976]], "relaxed_in": "r²SCAN", "starting_structure": "a calculated one from the Open Quantum Materials Database"}, "values": {"band_gap_eV": 3.44, "gap_type": "direct", "valence_top_at": "zone-boundary point k = (0, 1, 0)", "conduction_bottom_at": "zone-boundary point k = (0, 1, 0)", "least_direct_gap_eV": 3.44, "band_gap_with_spin_orbit_eV": 3.41, "least_direct_gap_with_spin_orbit_eV": 3.41}, "ground_state": {"method": "r²SCAN", "program": "dft", "energy_above_hull_meV_per_atom": 38, "band_gap_eV": 2.49, "band_gap_with_spin_orbit_eV": 2.45, "magnetic_order": "none"}, "run_times": {"this_property": ["HSE06 single point with band energies, 2 runs (12 atoms): 11 s (3×3×3 k-mesh, bands at 1 k-point) and 25 s (48 k-points, bands at 2 k-points) on 16 vCPUs (Intel Xeon).", "HSE06+SOC single point with band energies (12 atoms, 3×3×3 k-mesh, bands at 1 k-point): 71 s on 16 vCPUs (Intel Xeon).", "Together these used 29 vCPU-minutes."]}}